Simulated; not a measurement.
{"formula": "Na2B4O7", "space_group": "P-1", "property": "relaxed structure and ground state", "method": {"name": "r²SCAN", "program": "ABINIT 10.8.3", "in_general": "The crystal is relaxed with density functional theory in ABINIT, a plane-wave PAW code, using r²SCAN, a meta-GGA functional, with spin. DFT starts from a learned potential's guess (PET-MAD or PET-OMat) where that lies near the starting structure, and from the starting structure too where the guess goes far. A few collinear magnetic orders are tried wherever a moment survives, and the relaxation keeps the starting symmetry unless such an order lowers it. All this is at 0 K, for perfectly ordered crystals, without zero-point energy, spin–orbit coupling, a Hubbard U or long-range dispersion forces. ABINIT's PAW files are the JTH set, which was made with PBE.", "caveats": ["With this program's PAW files, the formation energies of some oxides, nitrides and fluorides lay 0.04 to 0.07 eV per atom from another program's in tests."]}, "structure": {"cell": {"a": 6.528, "b": 8.624, "c": 10.471, "alpha": 93.1, "beta": 94.86, "gamma": 90.54}, "sites": [["Na", "2i", 0.0306, 0.0402, 0.2694], ["Na", "2i", 0.0562, 0.5799, 0.6435], ["Na", "2i", 0.3258, 0.1598, 0.4826], ["Na", "2i", 0.3894, 0.3705, 0.8863], ["B", "2i", 0.1093, 0.3216, 0.0776], ["B", "2i", 0.1554, 0.741, 0.0912], ["B", "2i", 0.1711, 0.7785, 0.4754], ["B", "2i", 0.2498, 0.7404, 0.868], ["B", "2i", 0.344, 0.5558, 0.368], ["B", "2i", 0.3818, 0.8149, 0.2998], ["B", "2i", 0.4297, 0.323, 0.23], ["B", "2i", 0.4484, 0.9477, 0.7797], ["O", "2i", 0.025, 0.8202, 0.5473], ["O", "2i", 0.0263, 0.7079, 0.8356], ["O", "2i", 0.0484, 0.3039, 0.9465], ["O", "2i", 0.1906, 0.8047, 0.2124], ["O", "2i", 0.1954, 0.6134, 0.4454], ["O", "2i", 0.2833, 0.9034, 0.8409], ["O", "2i", 0.3018, 0.7219, 0.0075], ["O", "2i", 0.3064, 0.3654, 0.1107], ["O", "2i", 0.3139, 0.8756, 0.4246], ["O", "2i", 0.3507, 0.4001, 0.3461], ["O", "2i", 0.3595, 0.6362, 0.7863], ["O", "2i", 0.4003, 0.1544, 0.2501], ["O", "2i", 0.4523, 0.0973, 0.743], ["O", "2i", 0.4659, 0.6572, 0.3132]], "relaxed_in": "r²SCAN", "starting_structure": "a measured one from the Crystallography Open Database", "before_relaxation": {"space_group": "P-1", "cell": {"a": 6.549, "b": 8.626, "c": 10.491, "alpha": 93.25, "beta": 94.87, "gamma": 90.84}, "sites": [["Na", "2i", 0.0229, 0.0362, 0.2725], ["Na", "2i", 0.0608, 0.5781, 0.6437], ["Na", "2i", 0.3247, 0.1606, 0.4823], ["Na", "2i", 0.3898, 0.367, 0.8875], ["B", "2i", 0.1079, 0.3192, 0.0778], ["B", "2i", 0.1555, 0.7444, 0.0909], ["B", "2i", 0.1715, 0.7778, 0.4741], ["B", "2i", 0.2507, 0.7399, 0.8685], ["B", "2i", 0.3445, 0.556, 0.3666], ["B", "2i", 0.3817, 0.8155, 0.2994], ["B", "2i", 0.4291, 0.3227, 0.2288], ["B", "2i", 0.4489, 0.9466, 0.7797], ["O", "2i", 0.0253, 0.8189, 0.5449], ["O", "2i", 0.0281, 0.7053, 0.8351], ["O", "2i", 0.049, 0.2966, 0.9473], ["O", "2i", 0.1913, 0.8067, 0.2124], ["O", "2i", 0.1965, 0.6127, 0.4443], ["O", "2i", 0.284, 0.9026, 0.8408], ["O", "2i", 0.3016, 0.7226, 0.008], ["O", "2i", 0.3049, 0.3636, 0.1101], ["O", "2i", 0.3144, 0.8756, 0.4243], ["O", "2i", 0.3513, 0.4007, 0.345], ["O", "2i", 0.3607, 0.6348, 0.7879], ["O", "2i", 0.4005, 0.1544, 0.2497], ["O", "2i", 0.4516, 0.096, 0.7425], ["O", "2i", 0.4653, 0.6584, 0.3116]]}}, "values": {"volume_Å3_per_atom": 11.28, "density_g_per_cm3": 2.28, "formation_energy_eV_per_atom": -2.515, "band_gap_eV": 5.23, "least_direct_gap_eV": 5.29, "magnetic_order": "none"}, "measured": ["Measured at 298 K: a = 6.549 Å, b = 8.626 Å, c = 10.491 Å, α = 93.25°, β = 94.87° and γ = 90.84° (Nishiyasu and Kyono, Journal of Mineralogical and Petrological Sciences, 2023; COD 1570775). The relaxed volume is 0.5% smaller. In the measured cell, the relaxed fractional coordinates put every atom within 0.08 Å of its measured place."], "notes_on_the_results": {"notes": ["Relaxed Na₂B₄O₇: space group P-1, 52 atoms in the primitive cell, 11.28 Å³ per atom, 2.28 g/cm³", "Neighbours: Na1 has 6 O at 2.27 to 2.80 Å [1 more O at 3.35 Å]. Na2 has 6 O at 2.27 to 2.67 Å. Na3 and Na4 have 7 O at 2.29 to 3.00 Å [more O from 3.30 Å]. B1, B2, B3, B5 and B8 have 3 O at 1.31 to 1.45 Å. B4, B6 and B7 have 4 O at 1.43 to 1.49 Å. O1 has 1 B at 1.31 Å and 3 Na (1 at 2.27, 1 at 2.29 and 1 at 2.36 Å). O2, O5, O11 and O12 have 2 B at 1.35 to 1.49 Å (117 to 125° apart) and 2 Na at 2.27 to 2.63 Å. O3, O4, O6 and O7 have 2 B at 1.36 to 1.49 Å (118 to 130° apart) and 1 Na at 2.33 to 2.44 Å. O8 and O14 have 2 B at 1.35 to 1.49 Å (115 to 125° apart) and 2 Na (1 at 2.37 to 2.46 and 1 at 2.83 to 3.00 Å). O9 has 2 B at 1.40 and 1.49 Å (114° apart) and 3 Na (1 at 2.49, 1 at 2.50 and 1 at 2.80 Å). O10 and O13 have 2 B at 1.35 to 1.49 Å (124 to 130° apart) and 2 Na at 2.59 to 2.86 Å. The shortest Na–B distance is 2.67 Å and Na–Na 2.96 Å.", "Formation energy: −2.515 eV per atom, from bcc Na (space group Im-3m), α-rhombohedral B (space group R-3m) and O₂ molecules.", "Magnetism: no moments survive from a start with parallel spins.", "Band gap (r²SCAN): 5.23 eV, indirect, from the zone-boundary point k = (0, 0.5, −0.5) to Γ. The least direct gap is 5.29 eV, at Γ. Here k is in the reciprocal axes of the conventional cell."]}, "run_times": {"this_calculation": ["The learned potential PET-MAD, first guess at the structure, which DFT may not use (52 atoms): 20 s on 4 vCPUs (Intel Xeon).", "ABINIT, r²SCAN single point, 2 runs (52 atoms): 17 min (12 k-points, spin-polarised, light settings) and 26 min (40 k-points) on 16 vCPUs (AMD EPYC).", "The learned potential PET-OMat, finite-difference Hessian to precondition DFT's relaxation (52 atoms): 40 s on 4 vCPUs (AMD EPYC).", "ABINIT, r²SCAN relaxation (52 atoms, 12 k-points, 4 steps): 65 min on 16 vCPUs (AMD EPYC).", "ABINIT, r²SCAN single point with band energies (52 atoms, 18 k-points, bands at 109 k-points): 44 min on 16 vCPUs (AMD EPYC).", "Together these used 41 vCPU-hours."]}}